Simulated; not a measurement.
{"material": "amorphous SiO₂/largely crystalline HfO₂ with an oxide layer of 75% Nb and 25% Be", "family": "dipole layers between amorphous silica and largely crystalline hafnia", "design": {"dopant": "Nb", "codopant": "Be", "share": 25}, "added_cations_1e14_per_cm2": {"Be": 1.81, "Nb": 5.44}, "method": "Learned potentials made this structure. NEP89 quenched the two films, and PET-MAD relaxed them, and then, with every mass set to 25 u, melted the middle of the stack at 5000 K, held it at 3200 K for 4.5 ps, cooled it to 1400 K in 9 ps and then to 100 K, and relaxed it. r²SCAN at 500 eV (PAW, Γ point, dipole correction) then relaxed it for up to 12 steps, towards 0.12 eV/Å. Atoms tagged 0 stayed where the potentials put them, and those tagged 2 moved as one body. The undoped stacks' and crystalline oxides' values were calculated beforehand in the DFT code, with the same PAW files. A threshold shift is the vacuum step of a blank, which is the same stack with a layer of HfO₂, less this stack's.", "check_against_measurements": "This method missed its check: for six elements, differences between mean shifts were 0.32 V off, where 0.25 was allowed and predicting no change gives 0.44. That supports a large change's direction, and not its size. The other quantities are unchecked. No measured shift was compared for Be. No measured shift was compared for Nb.", "limits": "There is no silicon channel, gate metal or fixed charge, and the layer was put at the interface by hand. The potentials have no explicit long-range electrostatics. PET-MAD's energies favour large dipoles more than r²SCAN's do, so it probably exaggerates differences between layers. The slab's free faces can set its gap. The melt's height is fixed by an assumed volume for each oxide, which the added thickness mostly repeats.", "note": "This is one small glass. Its step scatters from glass to glass by 0.6 to 1.2 V, depending on the layer, so only the mean of many is a prediction. A state's shares are as the DFT code divides it among the atoms, and another division would give other shares.", "zero_of_the_shifts": "The blank only adds HfO₂ to HfO₂, which should shift nothing, yet its vacuum step lies 0.26 ± 0.05 V from that of the stack with no layer, for an unknown cause. So the zero of these shifts is unsure by about that much, and those from the blank were mostly more negative than the measured ones. This layer's mean shift is negative from the blank and positive from the stack with no layer, so the calculation doesn't show which way it moves a threshold.", "threshold_shift_of_all_cells_V": {"mean": -0.161, "standard_error": 0.064, "cells": 128, "mean_from_the_stack_with_no_layer": 0.104}, "r2SCAN": {"vacuum_step_hafnia_less_silica_eV": -1.679, "slab_gap_eV": 3.211, "highest_filled_state_shares": {"O": 0.94, "Si": 0.04, "Hf": 0.0, "Nb": 0.0, "Be": 0.02}, "lowest_empty_state_shares": {"O": 0.31, "Si": 0.01, "Hf": 0.02, "Nb": 0.66, "Be": 0.0}, "threshold_shift_V": 0.091, "largest_force_left_eV_per_angstrom": 0.167, "dopants": {"Be": {"effective_coordination_number": 2.91, "oxygen_bond_angstrom": 1.523, "share_of_its_oxygens_on_Si": 0.33, "share_of_its_oxygens_on_Hf": 0.33}, "Nb": {"effective_coordination_number": 4.93, "oxygen_bond_angstrom": 1.93, "share_of_its_oxygens_on_Si": 0.19, "share_of_its_oxygens_on_Hf": 0.62}}, "Si_O_Si_bridges": 44, "oxygens_on_one_Si": 8, "O_O_bonds": 0}, "structure_from_the_learned_potentials": {"cell_angstrom": [10.5, 10.5, 29.0], "elements": "O Si O O Si O O O O O O O Si Si O O Si Si O O Si O O O O O O Si Si O Si Si O Si Si Si O Si O O O Si Si O O O O O Si Si O O Si Si O O O O O O Si O O O O Si O O O O Si O O O O Hf O O Hf O O O O O O O Hf O O O O O O Hf O O O O Hf O O O Hf Hf O O Hf Hf O O O O O O O O Hf O Hf O Hf Hf O Hf O Hf O Hf O Hf Hf O Hf O O Hf O Hf Hf O O Hf O Hf O O Nb O O O O Nb Nb Nb O O O O Be O O O O Nb O Be O O Nb", "tags": "1110101000100111000001001001111110110001010111110001001000010100101100101222221122111122212121221122121111222111111212221222212121112121222112111111111111111111111111111", "positions_angstrom": [[2.504, 5.317, 10.164], [3.478, 8.661, 12.006], [0.727, 2.974, 11.996], [10.174, 3.996, 5.13], [6.833, 1.411, 11.62], [6.128, 1.006, 5.608], [5.945, 1.29, 10.251], [4.032, 7.667, 8.231], [0.287, 7.834, 7.446], [8.171, 8.088, 7.795], [6.278, 0.352, 12.692], [9.475, 1.37, 5.521], [5.433, 10.312, 6.502], [3.232, 4.074, 9.456], [9.493, 9.302, 9.784], [0.734, 8.454, 14.208], [9.619, 8.668, 8.196], [2.504, 10.096, 6.764], [2.319, 4.42, 5.508], [2.261, 8.677, 5.962], [0.765, 8.012, 5.901], [6.943, 6.999, 9.854], [1.303, 0.606, 6.391], [10.314, 9.224, 5.291], [4.83, 0.529, 16.122], [5.412, 8.695, 6.185], [7.575, 3.194, 5.432], [1.867, 6.546, 11.0], [6.195, 9.277, 13.05], [4.649, 3.834, 10.236], [7.121, 6.69, 11.445], [9.201, 0.44, 10.027], [10.276, 3.957, 9.673], [4.936, 7.294, 6.927], [5.354, 4.107, 11.693], [0.688, 2.772, 10.33], [6.409, 2.52, 7.734], [6.594, 1.3, 8.795], [6.242, 6.45, 7.374], [2.193, 2.832, 9.717], [8.523, 5.543, 8.354], [1.518, 9.824, 13.852], [10.264, 0.127, 6.175], [8.184, 1.142, 8.979], [0.596, 6.205, 11.865], [4.622, 8.944, 13.085], [8.506, 6.075, 11.819], [6.906, 8.17, 12.141], [9.132, 2.937, 5.838], [0.816, 5.0, 5.762], [6.099, 10.469, 7.985], [1.805, 7.729, 9.838], [6.217, 2.586, 6.109], [9.75, 4.507, 8.228], [3.028, 7.102, 12.033], [9.269, 3.171, 7.443], [0.504, 5.069, 7.36], [4.152, 6.164, 6.051], [0.719, 6.55, 5.198], [3.936, 9.051, 10.494], [3.755, 4.588, 6.281], [5.939, 5.605, 11.777], [2.544, 9.824, 8.356], [3.454, 4.271, 7.845], [2.24, 9.616, 12.432], [7.463, 6.754, 8.367], [6.507, 2.964, 12.03], [8.386, 0.886, 11.417], [3.888, 0.28, 6.361], [4.923, 3.544, 5.783], [3.072, 8.548, 9.207], [9.679, 10.195, 7.638], [1.581, 7.979, 19.393], [2.746, 2.413, 21.85], [0.02, 2.405, 22.045], [4.15, 7.654, 22.34], [2.778, 0.656, 23.801], [8.03, 0.657, 23.801], [10.196, 4.102, 18.52], [4.333, 9.235, 18.319], [0.014, 5.901, 22.049], [8.024, 4.156, 23.816], [1.424, 0.549, 20.13], [6.498, 3.951, 19.44], [7.559, 0.787, 16.239], [8.949, 2.293, 18.329], [9.397, 4.152, 22.34], [2.774, 4.153, 23.811], [0.34, 0.65, 23.86], [9.132, 7.555, 20.134], [2.738, 5.899, 21.853], [1.933, 2.52, 14.914], [7.988, 5.899, 21.855], [7.676, 5.864, 19.724], [7.997, 2.415, 21.855], [0.021, 9.4, 22.041], [0.982, 5.536, 19.016], [3.974, 7.666, 20.215], [1.488, 2.404, 23.432], [8.027, 7.652, 23.806], [0.41, 0.506, 13.528], [5.586, 7.659, 23.87], [8.19, 5.631, 16.177], [0.116, 0.778, 18.617], [3.964, 2.618, 17.914], [9.051, 4.156, 20.217], [4.15, 4.156, 22.34], [6.739, 2.407, 23.437], [5.267, 9.404, 22.048], [4.348, 4.226, 15.855], [9.201, 0.661, 20.227], [9.038, 5.846, 18.261], [1.343, 7.084, 16.805], [6.585, 7.634, 19.863], [9.714, 4.093, 16.545], [0.336, 7.653, 23.865], [5.383, 4.198, 17.632], [5.59, 0.656, 23.863], [9.402, 7.65, 22.337], [5.583, 4.156, 23.869], [7.991, 9.432, 19.664], [4.156, 0.658, 22.336], [2.775, 7.652, 23.807], [6.734, 5.905, 23.44], [5.271, 2.408, 22.047], [7.599, 2.256, 19.857], [5.264, 5.907, 22.054], [2.823, 9.573, 19.686], [2.745, 9.403, 21.852], [2.761, 6.052, 19.732], [10.44, 7.463, 18.301], [6.627, 6.014, 17.791], [1.487, 9.4, 23.432], [9.647, 5.82, 14.261], [7.997, 9.403, 21.853], [2.88, 2.267, 19.67], [0.333, 4.151, 23.866], [9.407, 0.652, 22.335], [6.737, 9.404, 23.434], [4.004, 0.708, 20.252], [6.744, 0.562, 19.618], [1.483, 5.9, 23.436], [7.0, 9.043, 17.867], [2.991, 1.249, 16.334], [9.728, 9.423, 18.384], [6.832, 6.19, 14.998], [3.592, 5.017, 14.375], [4.337, 6.623, 14.433], [9.448, 7.278, 16.334], [4.17, 4.038, 12.834], [2.155, 0.342, 17.851], [6.237, 9.854, 16.278], [0.516, 6.853, 15.15], [5.301, 7.67, 18.379], [1.105, 2.714, 18.746], [9.246, 2.645, 14.365], [2.438, 10.34, 15.043], [6.745, 9.186, 14.584], [9.758, 5.997, 12.602], [0.094, 1.285, 10.07], [7.132, 3.639, 16.632], [4.188, 5.979, 18.245], [10.305, 1.301, 16.525], [0.49, 2.326, 13.76], [3.533, 4.167, 20.184], [5.615, 7.019, 15.206], [1.774, 5.434, 14.594], [5.335, 8.001, 16.386], [8.75, 2.274, 16.23]]}, "structure_after_r2SCAN": {"cell_angstrom": [10.5, 10.5, 29.0], "elements": "O Si O O Si O O O O O O O Si Si O O Si Si O O Si O O O O O O Si Si O Si Si O Si Si Si O Si O O O Si Si O O O O O Si Si O O Si Si O O O O O O Si O O O O Si O O O O Si O O O O Hf O O Hf O O O O O O O Hf O O O O O O Hf O O O O Hf O O O Hf Hf O O Hf Hf O O O O O O O O Hf O Hf O Hf Hf O Hf O Hf O Hf O Hf Hf O Hf O O Hf O Hf Hf O O Hf O Hf O O Nb O O O O Nb Nb Nb O O O O Be O O O O Nb O Be O O Nb", "tags": "1110101000100111000001001001111110110001010111110001001000010100101100101222221122111122212121221122121111222111111212221222212121112121222112111111111111111111111111111", "positions_angstrom": [[2.541, 5.319, 10.181], [3.621, 8.62, 11.988], [0.723, 3.028, 11.968], [10.174, 3.996, 5.13], [6.823, 1.336, 11.607], [6.128, 1.006, 5.608], [5.932, 1.254, 10.242], [4.032, 7.667, 8.231], [0.287, 7.834, 7.446], [8.171, 8.088, 7.795], [6.248, 0.229, 12.623], [9.475, 1.37, 5.521], [5.433, 10.312, 6.502], [3.245, 4.072, 9.447], [9.509, 9.293, 9.782], [0.936, 8.55, 14.046], [9.619, 8.668, 8.196], [2.504, 10.096, 6.764], [2.319, 4.42, 5.508], [2.261, 8.677, 5.962], [0.765, 8.012, 5.901], [6.895, 6.973, 9.84], [1.303, 0.606, 6.391], [10.314, 9.224, 5.291], [5.065, 0.491, 15.846], [5.412, 8.695, 6.185], [7.575, 3.194, 5.432], [1.91, 6.574, 10.98], [6.312, 9.163, 13.032], [4.689, 3.811, 10.167], [7.139, 6.59, 11.402], [9.204, 0.428, 10.023], [10.282, 3.966, 9.67], [4.936, 7.294, 6.927], [5.376, 4.032, 11.636], [0.691, 2.776, 10.313], [6.409, 2.52, 7.734], [6.594, 1.3, 8.795], [6.242, 6.45, 7.374], [2.201, 2.835, 9.716], [8.523, 5.543, 8.354], [1.718, 9.94, 13.743], [10.264, 0.127, 6.175], [8.184, 1.142, 8.986], [0.604, 6.292, 11.816], [4.774, 8.686, 13.104], [8.515, 5.877, 11.64], [7.065, 8.058, 12.145], [9.132, 2.937, 5.838], [0.816, 5.0, 5.762], [6.099, 10.469, 7.985], [1.849, 7.76, 9.84], [6.217, 2.586, 6.109], [9.75, 4.507, 8.228], [3.035, 7.114, 12.048], [9.269, 3.171, 7.443], [0.504, 5.069, 7.36], [4.152, 6.164, 6.051], [0.719, 6.55, 5.198], [4.067, 8.984, 10.468], [3.755, 4.588, 6.281], [5.935, 5.537, 11.778], [2.544, 9.824, 8.356], [3.454, 4.271, 7.845], [2.513, 9.73, 12.364], [7.463, 6.754, 8.367], [6.514, 2.894, 12.021], [8.376, 0.825, 11.414], [3.888, 0.28, 6.361], [4.923, 3.544, 5.783], [3.117, 8.568, 9.208], [9.679, 10.195, 7.638], [1.895, 7.859, 19.022], [3.015, 2.267, 21.547], [0.29, 2.259, 21.742], [4.42, 7.508, 22.037], [3.048, 0.51, 23.498], [8.299, 0.51, 23.499], [10.44, 3.973, 18.158], [4.772, 9.192, 17.997], [0.283, 5.755, 21.746], [8.293, 4.009, 23.513], [1.666, 0.373, 19.813], [6.763, 3.793, 19.16], [7.691, 0.607, 16.234], [9.208, 2.184, 18.052], [9.666, 4.005, 22.038], [3.043, 4.007, 23.508], [0.609, 0.504, 23.557], [9.431, 7.398, 19.816], [3.007, 5.753, 21.55], [2.11, 2.636, 14.701], [8.257, 5.753, 21.552], [7.969, 5.711, 19.434], [8.266, 2.269, 21.552], [0.29, 9.253, 21.738], [1.237, 5.43, 18.634], [4.261, 7.522, 19.857], [1.757, 2.258, 23.13], [8.296, 7.506, 23.503], [0.588, 0.585, 13.357], [5.855, 7.513, 23.567], [8.495, 5.509, 15.81], [0.394, 0.674, 18.271], [4.399, 2.438, 17.864], [9.337, 4.036, 19.908], [4.419, 4.01, 22.037], [7.008, 2.261, 23.134], [5.536, 9.258, 21.746], [4.313, 3.568, 15.727], [9.476, 0.544, 19.916], [9.276, 5.707, 17.908], [1.585, 7.047, 16.429], [6.856, 7.462, 19.695], [9.946, 3.929, 16.202], [0.605, 7.507, 23.562], [5.626, 4.05, 17.406], [5.859, 0.509, 23.56], [9.671, 7.504, 22.034], [5.852, 4.009, 23.566], [8.292, 9.287, 19.374], [4.425, 0.511, 22.034], [3.044, 7.506, 23.505], [7.003, 5.758, 23.138], [5.54, 2.262, 21.744], [7.86, 2.09, 19.567], [5.533, 5.761, 21.751], [3.126, 9.481, 19.304], [3.014, 9.257, 21.549], [2.991, 5.901, 19.418], [10.705, 7.34, 17.986], [6.824, 5.902, 17.635], [1.756, 9.254, 23.13], [9.705, 5.782, 14.046], [8.266, 9.257, 21.55], [3.115, 2.104, 19.408], [0.602, 4.005, 23.564], [9.676, 0.506, 22.032], [7.006, 9.258, 23.132], [4.27, 0.546, 19.981], [7.021, 0.39, 19.317], [1.752, 5.753, 23.134], [7.294, 8.76, 17.652], [3.367, 1.438, 16.095], [10.031, 9.306, 18.089], [6.934, 5.957, 14.846], [3.489, 4.562, 14.328], [4.378, 6.079, 14.554], [9.678, 7.218, 16.057], [4.143, 3.861, 12.71], [2.554, 0.407, 17.621], [6.279, 9.653, 16.234], [0.701, 6.861, 14.828], [5.582, 7.466, 18.212], [1.373, 2.62, 18.439], [9.183, 2.488, 14.144], [2.608, 10.493, 14.925], [6.923, 9.154, 14.536], [9.76, 5.933, 12.433], [0.087, 1.293, 10.075], [7.344, 3.514, 16.395], [4.388, 5.794, 17.93], [10.487, 1.211, 16.183], [0.521, 2.372, 13.715], [3.755, 4.04, 19.909], [5.681, 6.713, 15.087], [1.747, 5.278, 14.343], [5.479, 7.796, 16.168], [8.806, 2.07, 16.005]]}, "run_times": ["melt and quench of 2 cells with the learned potential PET-MAD, 64 runs (169 atoms): 3,645 to 6,798 s each on 4 vCPUs (AMD EPYC).", "r²SCAN relaxation, 128 runs (169 atoms): 113 to 1,267 s each on 16 vCPUs (AMD EPYC, Intel Xeon).", "HSE06 single point, 4 runs (169 atoms): 490 to 841 s each on 16 vCPUs (AMD EPYC, Intel Xeon)."]}